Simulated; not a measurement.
{"formula": "Y5BiSe4", "space_group": "C2/m", "property": "plasma frequency and Fermi velocity", "method": {"name": "r²SCAN+rVV10", "program": "The DFT code and BoltzTraP2 26.3.1", "known_error": "In our tests on 28 metals, its plasma frequencies missed the measured ones by 13% in the median and were mostly too high, most of all in the magnets Fe and FeSn, at 1.7 and 2.6 times the measured."}, "notes": ["BoltzTraP2 interpolated the bands from 1667 irreducible k-points. The sums over the Fermi surface are at 300 K, without spin–orbit coupling. The plasma frequency is Drude's, unscreened. All electrons are taken to have one mean free path λ, which isn't calculated. Correlations that make electrons heavier are left out."], "values": {"plasma_frequency_eV": 4.09, "rms_fermi_velocity_1e5_m_per_s": 5.8, "resistivity_times_mean_free_path_1e-16_ohm_m2": 18.1, "lowest_plasma_frequency_eV": 3.49, "highest_plasma_frequency_eV": 4.61, "resistivity_times_mean_free_path_along_best_axis_1e-16_ohm_m2": 14.9, "resistivity_times_mean_free_path_along_worst_axis_1e-16_ohm_m2": 23.2}, "structure": {"cell": {"a": 13.683, "b": 4.151, "c": 10.118, "beta": 119.27}, "sites": [["Y", "2a", 0, 0, 0], ["Y", "4i", 0.2063, 0, 0.8145], ["Y", "4i", 0.3933, 0, 0.6108], ["Bi", "2c", 0, 0, 0.5], ["Se", "4i", 0.2041, 0, 0.2952], ["Se", "4i", 0.4044, 0, 0.103]], "relaxed_in": "r²SCAN+rVV10", "starting_structure": "a calculated one from the Alexandria database"}, "ground_state": {"method": "r²SCAN+rVV10", "program": "dft", "energy_above_hull_meV_per_atom": 22, "magnetic_order": "none"}, "notes_on_the_results": {"notes": ["The plasma frequency is 4.61 eV along b, 4.08 at 13° from the normal to the bc plane and 3.49 at 13° from c, with a root mean square of 4.09. On their own k-mesh, these sums have 0.48 states per eV and atom at the Fermi level.", "The resistivity times λ is 14.9 × 10⁻¹⁶ Ω m² along b, 17.9 at 14° from a and 23.2 at 14° from the normal to the ab plane, with a harmonic mean of 18.1."]}, "run_times": {"this_property": ["r²SCAN+rVV10 single point with band energies, 7 runs (10 atoms, 200 k-points): from 13 s (bands at 88 k-points) to 73 s (bands at 1,667 k-points) on 16 vCPUs (AMD EPYC), summing to 3.3 min.", "BoltzTraP2, band interpolation and Boltzmann transport, 4 runs (10 atoms, 5 bands): from 4 s (88 irreducible k-points) to 17 s (1,667 irreducible k-points) on 4 vCPUs (AMD EPYC), summing to 33 s.", "Together these used 54 vCPU-minutes."]}}